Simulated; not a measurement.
{"formula": "EuAl2Ge2", "space_group": "P-3m1", "property": "Bader charges", "method": {"name": "r²SCAN, with Bader's analysis of the density", "program": "our DFT code", "known_error": "In our tests on over 100 crystals, our DFT code's and VASP's mean charges of an element differed by 0.01 e in the median, and by about 0.3 e at most, in perchlorates, where our DFT code's match a calculation with all the electrons."}, "notes": ["A Bader charge is not an oxidation state: in a salt it's usually smaller, and in an alloy it also counts how the atoms share the space.", "Our own script averages the atoms' charges, and gives any maximum of the density on a bond between two like atoms of a non-metal or metalloid to those atoms.", "Electrons between the atoms, as in an electride, count as an atom's unless the density has a maximum there.", "The remaining notes are on the crystal's structure and ground state.", "r²SCAN puts Eu's filled 4f levels too high, which narrows the gap of a compound of divalent Eu or closes it, and its volume can be 5% too small.", "r²SCAN can choose the wrong magnetic order in a metal."], "caution": "The crystal's structure or ground state is in some doubt; see the notes after the results.", "structure": {"cell": {"a": 4.217, "c": 7.186}, "sites": [["Eu", "1a", 0, 0, 0], ["Al", "2d", "1/3", "2/3", 0.3709], ["Ge", "2d", "1/3", "2/3", 0.7339]], "relaxed_in": "r²SCAN", "starting_structure": "a measured one from the Crystallography Open Database"}, "values": {"mean_charges_e": {"Eu": 1.32, "Al": 1.74, "Ge": -2.4}, "mean_basin_volumes_Å3": {"Eu": 20.6, "Al": 9.5, "Ge": 35.6}}, "ground_state": {"method": "r²SCAN", "program": "our DFT code", "energy_above_hull_meV_per_atom": 0, "magnetic_order": "ferromagnetic", "kind_of_order_is_decided_in_this_method": false}, "notes_on_the_results": {"notes": ["The remaining notes are on the crystal's structure and ground state.", "The magnetic order is undecided, since the lowest states are too close to rank with confidence."]}, "run_times": {"this_property": ["Our DFT code, r²SCAN single point with Bader charges (5 atoms, 1,176 k-points, spin-polarised): 54 s on 4 vCPUs (AMD EPYC)."]}}